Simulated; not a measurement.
{"series": "The residual resistivity of amorphous W–O", "what_changes": "the share of O", "about": "These values are gathered from the members' own records, and the series may have further members that aren't given here. A pair of members is compared in the methods that have both. The methods disagree on it if two put it in opposite orders, each by more than any stated margin, and it's otherwise too close to tell if one is within that margin. Signs are counted likewise. A percentage is null where the mean size is within the margin. Agreement between methods doesn't show that they're right.", "quantities": [{"quantity": "the residual resistivity, in µΩ·cm", "methods_and_checks": ["The Kubo–Greenwood formula on plane-wave DFT in VASP, with our own extrapolation from an added scattering rate η to none, in three glasses of about 140 atoms that a learned potential quenched, with their atoms at rest after relaxations by a learned potential and then PBEsol. The cells' scatter leaves a value unsure by several per cent or more, in all the methods alike, so close members' order is unsure. We haven't tested the size of the glass's cell, or the speed of its quench. This method missed its lab check on glasses. r²SCAN (or PBEsol, for one with moments) was off by a factor of 1.5 on average, where our limit for passing is 1.35, against the measured resistivities of 14 amorphous alloys of transition metals with Si, Al or N. It was too low for 12 of them, and sevenfold too low for the richest in Si. It also put two of Ti with Si in the wrong order, among three pairs that differ only in composition. All were of two elements, only one had N, and none had Cu, Ru, Rh, Ir, B, C, O or two transition metals."], "members": [{"member": "20.0 at.% O", "r²SCAN": 176.0, "PBEsol": 165.0, "LDA": 161.0}, {"member": "35.0 at.% O", "note": "Its elements have begun to part, on the scale of the whole cell, so the value may depend on the cell's size. A relaxation stopped early, with forces of up to 0.15 eV/Å and pressures of up to 0.1 GPa.", "r²SCAN": 257.0, "PBEsol": 237.0, "LDA": 234.0}], "agreement": {"margin": 10.0, "all methods": {"on_each_member's_sign": {"agree": 2, "disagree": 0}, "on_each_pair's_order": {"agree": 1, "disagree": 0}}, "PBEsol against r²SCAN": {"on_each_member's_sign": {"agree": 2, "disagree": 0}, "on_each_pair's_order": {"agree": 1, "disagree": 0}, "mean_difference": -15.5, "mean_absolute_difference_as_percent_of_the_mean_size": 7.2, "mean_absolute_difference_in_changes_between_members_as_percent_of_their_mean_size": 11.1}, "LDA against r²SCAN": {"on_each_member's_sign": {"agree": 2, "disagree": 0}, "on_each_pair's_order": {"agree": 1, "disagree": 0}, "mean_difference": -19.0, "mean_absolute_difference_as_percent_of_the_mean_size": 8.8, "mean_absolute_difference_in_changes_between_members_as_percent_of_their_mean_size": 9.9}}}]}